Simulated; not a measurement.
{"formula": "MgZnO2", "space_group": "P3m1", "property": "point defect", "of": {"defect": "interstitial H"}, "method": {"name": "HSE06 supercell at one k-point, with the atoms held where r²SCAN left them after a search in PBEsol, and corrected for its size", "program": "VASP 6.6.1, with our DFT code for the band gap and the permittivities, and pydefect 0.10.1 for the correction", "known_error": "Hydrogen's levels were 0.09 eV from measured ones on average in eight semiconductors, though in wide gaps it came out deep where a shallow state is also seen."}, "notes": ["Charges from +1 to −1 were calculated, in a supercell of 72 atoms whose images lie 9.8 Å apart. There, at one mean-value k-point, away from Γ, VASP relaxed 13 defect structures with PBEsol, and then, with r²SCAN, the best at each charge that the defect held. A relaxation stops, often at its first step in the second functional, once it is predicted to gain under 4 meV more in the first or 8 meV in the second, and that gain is counted. One that runs out of steps may have up to 50 meV left. The size correction (after Kumagai and Oba) uses a static permittivity of 7.0 to 7.5 by axis.", "Only its likeliest places were calculated, so a lower one may have been missed. Only the nearest neighbours are listed, so longer bonds may be left out.", "The remaining notes are on the crystal's structure and ground state.", "The gap of an oxide of Zn, Cd, In or tetravalent Sn in r²SCAN is often half the real one."], "caution": "Some of these results are doubtful; see the notes after them.", "values": {"host_band_gap_eV": 3.54, "stable_charges": [1, 0], "transition_levels": [{"charges": "+1/0", "above_valence_band_eV": 3.46, "below_conduction_band_eV": 0.08, "kind": "shallow donor"}]}, "structure": {"cell": {"a": 3.261, "c": 5.128}, "sites": [["Mg", "1a", 0, 0, 0], ["Zn", "1b", "1/3", "2/3", 0.4939], ["O", "1a", 0, 0, 0.6131], ["O", "1b", "1/3", "2/3", 0.1078]], "relaxed_in": "r²SCAN", "starting_structure": "a calculated one from the Materials Project"}, "ground_state": {"method": "r²SCAN", "program": "our DFT code", "energy_above_hull_meV_per_atom": 53, "magnetic_order": "none"}, "notes_on_the_results": {"notes": ["VASP then ran HSE06 on three of the defect's structures and on the perfect cell, with the atoms held. Those are the states that were stable in r²SCAN or might become so, and the hybrid hasn't tested any other charge. The valence-band top is the perfect cell's highest level, moved by r²SCAN's step from its k-point to the true top, and the gap of 3.5 eV is HSE06's by our DFT code.", "As the Fermi level rises through the gap, the defect's charge goes from +1 to 0. (+1/0) is shallow: no deeper state of its electron was found, and a hydrogen-like model with a calculated band mass of 0.29 free-electron masses binds it by roughly 0.076 eV. No negative state was found to be stable in the gap (though the crossing (+1/−1) lies only 0.01 eV inside the conduction band).", "Counting from the valence-band top, the study from r²SCAN's energies, in the same gap, has (+1/−1) at 3.44 eV.", "At a charge of +1, it has 1 O at 0.96 Å, and one Zn atom has moved 0.8 Å away from it.", "A shallow level's depth isn't the hybrid's own, since the model takes its mass and permittivity from the study in r²SCAN. HSE06 often makes so wide a gap too narrow, by a few tenths of an eV or, in the widest, by over 2 eV, so levels may lie further from one edge or both than is given, and one just inside the true gap may be missed.", "Another form of this crystal is 3 meV per atom lower, so this one may be unstable to a distortion that this supercell can't hold."]}, "run_times": {"this_property": ["Our DFT code, r²SCAN single point (4 atoms, 240 k-points): 5 s on 4 vCPUs (AMD EPYC).", "Our DFT code, HSE06 single point (4 atoms, 240 k-points): 8 s on 16 vCPUs (AMD EPYC).", "Our DFT code, r²SCAN single point with band energies (4 atoms, 450 k-points, bands at 4 k-points): 6 s on 4 vCPUs (AMD EPYC).", "Our DFT code, r²SCAN DFPT Γ-point phonons, permittivity and Born charges with their ground state (4 atoms, 384 k-points, further k-points of its own for the field's response): 30 s on 4 vCPUs (Intel Xeon Platinum 8488C).", "pydefect, finite-size charge corrections, 15 runs: 2 to 3 s each on 4 vCPUs, summing to 36 s.", "Its runs, timed or not, include those on the perfect crystal, and the semilocal search for the defect's structures."]}}